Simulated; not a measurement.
{"material": "amorphous Zr₅₄Hf₄₆ oxide", "nominal_atomic_percent": {"Hf": 15.33, "O": 66.67, "Zr": 18.0}, "how_its_cells_were_made": "The learned potential PET-MAD-S 1.6 cooled 6 melts of about 100 atoms (starting temperature 4100 to 4500 K) at 91 to 300 K/ps, with its pressure corrected to DFT's, to 45% of their starting temperature, and then to 300 K in a few ps. VASP, in r²SCAN+rVV10 without spin, then relaxed each glass's atoms and volume at 0 K. Springs kept the hot anions from pairing. So fast a quench leaves more disorder than a real glass has, and the composition may really crystallise or unmix.", "cell": "Number 5 of 6. One cell's values scatter about the glass's.", "atoms_in_the_cell": {"Hf": 15, "O": 66, "Zr": 18}, "structure": {"method": "A learned potential's quench, last relaxed in r²SCAN+rVV10 by our DFT code.", "cubic_cell_side_angstrom": 10.878, "positions_angstrom": {"Hf": [[6.87, 0.28, 10.33], [5.33, 2.86, 0.95], [5.26, 5.03, 6.45], [6.5, 8.07, 6.01], [10.28, 4.67, 7.61], [2.24, 4.67, 6.16], [3.8, 2.29, 3.97], [8.43, 5.18, 1.34], [5.62, 8.3, 10.65], [6.05, 5.32, 3.14], [7.27, 5.42, 8.86], [0.36, 4.24, 3.35], [4.3, 10.45, 1.95], [1.48, 1.06, 2.42], [9.93, 7.87, 9.4]], "O": [[7.42, 1.93, 3.74], [6.45, 4.48, 1.24], [1.12, 5.86, 7.41], [2.52, 2.27, 9.17], [4.17, 9.98, 10.63], [5.08, 3.43, 3.0], [2.27, 10.23, 1.48], [8.75, 0.86, 0.31], [5.33, 1.13, 9.06], [6.88, 2.49, 10.44], [6.16, 6.26, 4.94], [1.37, 10.47, 9.34], [6.4, 6.59, 10.16], [10.07, 2.56, 3.68], [0.18, 0.06, 6.76], [0.87, 1.77, 0.55], [7.89, 4.5, 3.48], [1.76, 7.17, 2.2], [4.94, 0.44, 3.95], [9.38, 8.37, 2.96], [8.43, 4.69, 10.29], [2.07, 8.6, 5.61], [9.91, 4.5, 5.63], [9.25, 9.76, 9.48], [8.01, 10.6, 3.08], [3.19, 8.65, 8.47], [3.66, 6.2, 5.58], [1.0, 3.2, 6.85], [6.16, 9.47, 9.04], [7.78, 9.61, 6.36], [5.34, 8.74, 1.73], [1.04, 7.83, 9.13], [10.37, 1.28, 9.01], [3.6, 8.99, 3.55], [3.58, 7.32, 10.69], [8.22, 1.35, 6.15], [3.57, 5.09, 7.75], [1.88, 5.49, 10.19], [8.49, 3.58, 7.99], [3.84, 3.49, 5.61], [9.15, 6.29, 8.3], [10.55, 0.21, 2.09], [7.2, 6.7, 2.2], [1.42, 4.43, 1.59], [1.44, 5.51, 4.47], [7.32, 9.33, 0.44], [2.37, 0.56, 4.21], [0.22, 8.93, 0.32], [5.84, 0.79, 1.17], [3.51, 1.6, 1.93], [9.19, 3.21, 1.22], [2.76, 0.04, 7.07], [1.9, 2.88, 3.57], [10.19, 8.7, 7.46], [10.11, 5.65, 2.48], [6.34, 6.57, 7.4], [4.11, 6.09, 2.79], [3.75, 3.96, 0.35], [6.47, 8.99, 4.23], [5.88, 4.08, 8.24], [6.56, 3.56, 5.89], [9.42, 6.9, 0.3], [4.88, 9.09, 6.44], [7.9, 0.99, 8.67], [10.85, 3.77, 9.4], [5.56, 0.75, 6.53]], "Zr": [[10.59, 0.03, 10.76], [7.44, 8.74, 2.44], [2.79, 7.19, 4.07], [10.62, 7.53, 1.83], [1.68, 3.41, 10.53], [9.18, 10.63, 7.5], [2.95, 5.74, 1.14], [8.94, 2.73, 10.0], [6.59, 2.2, 7.64], [4.59, 10.41, 8.15], [6.95, 0.21, 4.81], [8.39, 3.29, 5.0], [1.26, 9.22, 7.37], [3.52, 10.12, 5.17], [2.67, 6.53, 8.74], [1.26, 1.49, 7.9], [8.9, 1.46, 2.38], [2.32, 9.12, 10.53]]}}, "density": {"method": "The volume that VASP's r²SCAN+rVV10 gave after the learned potential's quench.", "known_error": "It was 4% from the measured density (root mean square) in 45 oxide glasses and dense films.", "g_per_cm3": 6.94}, "thermal_conductivity": {"method": "Calculated by the harmonic theory of Allen and Feldman, in r²SCAN+rVV10 without spin, by our plane-wave PAW DFT code. That relaxed the cell's atoms again at its volume, to 0.003 eV/Å, and found its force constants by perturbation theory, at 500 eV and Γ. They were interpolated to 4×4×4 wavevectors, with the long-ranged forces of the Born charges. A mode's diffusivity sums its couplings to the others by the heat flux, and we gave that sum's delta function a Gaussian's standard deviation of 1.1 meV, which is four spacings of the lower half of the modes. The modes have Bose–Einstein statistics, and the structure is frozen at every temperature. Anharmonicity, the long free paths of sound waves, any electrons' heat and a film's interfaces are left out.", "known_error": "It usually reads low, and it failed its check on films. For about 55 bulk oxide glasses at room temperature, it gave a median 0.8 of the measured value, and 0.65 to 1.1 for eight in ten. About a quarter of those were measured as diffusivities, which we multiplied by our own heat capacities. For 19 oxide and nitride films the median was 0.8 too, but that range was 0.5 to 1.6, and it predicted the changes between one laboratory's films no better than assuming none. In–Zn and In–Ga–Zn oxides read 0.45 to 0.75, and no oxide of Hf or Zr could be checked. Other temperatures are nearly unchecked, and the cold values can be much lower still, as Si₃N₄'s was at 100 K.", "at_300_k_w_per_m_k": 0.84, "along_x_y_and_z_at_300_k_w_per_m_k": [0.796, 0.928, 0.796], "by_temperature_w_per_m_k": {"100 K": 0.391, "150 K": 0.561, "200 K": 0.687, "250 K": 0.777, "300 K": 0.84, "400 K": 0.918, "500 K": 0.961, "600 K": 0.986}}, "dielectric_response": {"method": "Perturbation theory in r²SCAN+rVV10 by our DFT code, on a shifted 2×2×2 mesh, with the ions' part from the harmonic modes at Γ. One soft mode can dominate that part in a cell.", "known_error": "These weren't themselves checked against measurements. In 356 oxide cells both constants were a median 2% above those of a method in VASP, whose static constant erred by about 25% against measured oxides. That one was 1.6 to 1.8 times too high for five of nine films with much La or Zr, and only 0.4 to 0.6 of the four highest measured constants, those of Nb₂O₅, SrTa₂O₆, LaLuO₃ and a bismuth borate.", "electronic_dielectric_constant": 4.38, "static_dielectric_constant": 19.8, "mean_born_charges_e": {"Hf": 5.07, "O": -2.52, "Zr": 5.03}}, "notes_on_the_results": {"remarks": ["2 of the 6 melts showed Bragg peaks at first, and ended amorphous only when cooled again, faster."]}, "run_times": ["r²SCAN+rVV10 relaxation, perturbation theory with a field and Allen–Feldman sums in our DFT code (99 atoms): 505 s on 16 vCPUs (AMD EPYC)."]}